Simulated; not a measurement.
{"formula": "La2U2Se9", "space_group": "Pmma", "property": "band gap", "method": {"name": "HSE06, without phonons or spin–orbit coupling", "program": "dft", "known_error": "In our tests HSE06 left no gap in two magnets that are measured to have one of about 1 eV or more."}, "notes": ["The calculation keeps the crystal's symmetry, so it could miss a gap that needs orbitals or charges to order, or atoms to pair.", "The remaining notes are on the crystal's structure and ground state.", "A partly filled 5f shell has several states in r²SCAN, and a calculation can end in one that is up to 0.1 eV per atom above the lowest, with another gap and another ranking of the magnetic orders.", "The ground state's moments on uranium are the spins alone, without the orbital moments that spin–orbit coupling brings. The real moments on uranium, and their order, may be quite different, or they may vanish.", "r²SCAN puts the filled 5f levels of uranium too high and the empty ones too low, which can close a gap, and then makes its magnetic order unreliable.", "r²SCAN+rVV10 can give a metal moments that are too large, or that the real one lacks, and can choose the wrong order."], "caution": "Some of these results are doubtful; see the notes after them.", "values": {"band_gap_eV": 0.0}, "structure": {"cell": {"a": 10.856, "b": 5.549, "c": 10.648}, "sites": [["La", "2e", 0.25, 0, 0.0707], ["La", "2e", 0.25, 0, 0.523], ["U", "4j", 0.0072, 0.5, 0.7512], ["Se", "2f", 0.25, 0.5, 0.1842], ["Se", "4g", 0, 0.2527, 0], ["Se", "4i", 0.0544, 0, 0.3089], ["Se", "4j", 0.1236, 0.5, 0.5], ["Se", "4k", 0.25, 0.2512, 0.786]], "relaxed_in": "r²SCAN+rVV10", "starting_structure": "a measured one from the Crystallography Open Database"}, "ground_state": {"method": "r²SCAN+rVV10", "program": "dft", "energy_above_hull_meV_per_atom": 4, "band_gap_eV": 0.0, "band_gap_with_spin_orbit_eV": 0.0, "magnetic_order": "ferromagnetic", "kind_of_order_is_decided_in_this_method": false}, "notes_on_the_results": {"notes": ["Neither spin has a gap at the Fermi level in HSE06.", "HSE06's state is the lower of two that were found with the d or f orbitals filled differently, by 6 meV per atom.", "The remaining notes are on the crystal's structure and ground state.", "The magnetic order is undecided, since the runs disagree on how the lowest states rank.", "The magnetic order is in doubt, since the runs that ranked the orders may have filled the orbitals differently.", "Spin–orbit coupling takes the ground state's density of states at the Fermi level from 0.20 to 0.26 per eV per atom."]}, "run_times": {"this_property": ["HSE06 single point with band energies, 2 runs (26 atoms, 16 k-points, bands at 1 k-point, spin-polarised): 42 min to 2.0 h each on 32 vCPUs (AMD EPYC).", "PBEsol+U single point, 3 runs (26 atoms, 4 k-points, spin-polarised): 49 s to 2.8 min each on 4 vCPUs (AMD EPYC), summing to 4.6 min.", "PBEsol+U search for the lowest filling of the orbitals (26 atoms, 4 k-points, spin-polarised, light settings): 15 min on 16 vCPUs (AMD EPYC).", "Together these used 89 vCPU-hours."]}}